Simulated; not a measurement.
{"formula": "GaBO3", "space_group": "R-3c", "property": "elastic stiffness", "method": {"name": "r²SCAN, from the stresses under strains of about 1% with the atoms relaxed, at 0 K", "program": "dft", "known_error": "In our tests of r²SCAN on semiconductors and insulators without moments, the bulk modulus was typically 6% from the measured one (167 crystals), and the shear modulus 4%, mostly too high (57)."}, "notes": ["The constants are the independent ones, in Voigt's notation, with x along a and y in the plane of a and b.", "The first three moduli are a polycrystal's, as Hill's means of Reuss's and Voigt's bounds, and they give the sound speeds and the Debye temperature. The hydrostatic bulk modulus is a single crystal's, in the limit of zero pressure. The minimum conductivity is Cahill's estimate of what vibrations alone would carry in the same solid fully disordered, at high temperature, and isn't the crystal's.", "An elastically stable crystal can still have unstable vibrations.", "The remaining notes are on the crystal's structure and ground state.", "The gap in r²SCAN is typically 20 to 30% too narrow, by our tests."], "structure": {"cell": {"a": 4.572, "c": 14.198}, "sites": [["Ga", "6b", 0, 0, 0], ["B", "6a", 0, 0, 0.25], ["O", "18e", 0.301, 0, 0.25]], "relaxed_in": "r²SCAN", "starting_structure": "a measured one from the Crystallography Open Database"}, "values": {"bulk_modulus_GPa": 215, "shear_modulus_GPa": 117, "young_modulus_GPa": 297, "poisson_ratio": 0.27, "elastically_stable": true, "elastic_constants_GPa": {"C11": 457, "C12": 167, "C13": 113, "C33": 297, "C44": 93.4, "C14": 16.8}, "density_g_per_cm3": 4.98, "hydrostatic_bulk_modulus_GPa": 208, "bulk_modulus_bounds_GPa": [208, 222], "shear_modulus_bounds_GPa": [113, 121], "universal_anisotropy_index": 0.42, "bulk_over_shear_modulus": 1.84, "young_moduli_along_x_y_z_GPa": [372, 372, 257], "linear_compressibilities_along_x_y_z_per_TPa": [1.15, 1.15, 2.49], "longitudinal_sound_speed_km_per_s": 8.63, "transverse_sound_speed_km_per_s": 4.85, "mean_sound_speed_km_per_s": 5.39, "debye_temperature_K": 785, "minimum_lattice_thermal_conductivity_W_per_m_K": 2.4}, "ground_state": {"method": "r²SCAN", "program": "dft", "energy_above_hull_meV_per_atom": 0, "magnetic_order": "none"}, "run_times": {"this_property": ["r²SCAN relaxation in a fixed cell for the elastic constants, 4 runs (10 atoms, 200 k-points): from 9 s (4 steps) to 17 s (5 steps) on 4 vCPUs, summing to 51 s."]}}